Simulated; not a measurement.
{"title": "A matched pair for the selective deposition of HfO₂: Hf(OiPr)₄, with no inhibitor, on TaN(100) and on SiO₂", "precursor": "Hf(OiPr)₄ [tetraisopropoxohafnium]", "series": ["Selective deposition: Hf(OiPr)₄ [tetraisopropoxohafnium], with no inhibitor, on two surfaces. The first is each member in turn, and the second is amorphous SiO₂ with 4.1 OH per nm²", "Selective deposition: each precursor, with no inhibitor, on two surfaces. The first is bare cubic TaN(100), distorted, and the second is amorphous SiO₂ with 4.1 OH per nm²"], "method": "Plane-wave PAW DFT, on periodic slabs. Learned potentials quenched any glass and proposed the poses and paths, and r²SCAN+rVV10 refined the lowest, so it gives the structures, bond lengths and charges. The other functionals' energies are single points on those structures, with hybrids only where the slab has a gap. A lower pose or path may exist, and only a few sorts of first reaction were searched.", "known_errors": "Such calculations failed our test of whether they predict a measured selectivity. A kinetic rule, which we fixed beforehand, turned their energies into a call of growth on one surface, on the other, or with no selectivity. It was right for 22 of 50 published cases (44%), where always saying “no selectivity” is right for 25. Of the 25 selective cases it got 6 and had 3 backwards, and it called 9 of the other 25 selective. Where all the functionals agreed it was right for 19 of 38. On 24 further cases it got 11, as does that same guess. This tests the slabs, the energies and that rule together, and says nothing of any one energy's accuracy. The simpler comparisons of rates that are given here weren't tested themselves, and neither they nor the methods' agreement should be read as a forecast of whether or where a film grows. Each surface is one small, ideal patch, which is taken to stay as it is. A rate is that of the most reactive site that was found, however scarce, so a face with few such sites can seem as reactive as one with many. Steps, grain boundaries, dirt, later reactions, the precursor's decomposition in the gas and the growth of nuclei are left out, so a ratio of first steps' rates isn't a film's selectivity. This method's transition states missed our check against measurements: r²SCAN+rVV10 put 18 of 19, mostly of small molecules on silicon and metals, lower against the gas than experiments do, and was off by 0.38 eV on average (76% of their mean size, or 3.7 decades in a rate at 250 °C), and rev-vdW-DF2 by 0.30 eV (59%). A second check judged r²SCAN+rVV10's mean errors by pass marks that we fixed beforehand. Its measurements are mostly of small molecules, and its desorptions mostly of weakly bound ones, near 200 K. The 55 free-energy barriers to desorption from metals were 22% off, mostly too high, which passes, but is no better than guessing one value for all (rev-vdW-DF2 was 30% off, mostly too low, and misses). Without Au and Ag r²SCAN+rVV10's error is 32%, which would miss. The 31 on bare oxides and graphite were 18% off, which passes (rev-vdW-DF2 was 29% off, and misses). The 20 prefactors of desorption were 1.5 decades off, mostly too high, which only just passes, but is no better than guessing one value for all. The 16 free-energy barriers to a first reaction on metals were 26% off, mostly too low, which misses (rev-vdW-DF2 was 26% off, mostly too low, and misses). The 14 free-energy barriers to a layer's decomposition on metals were 51% off, mostly too high, which misses, and is no better than guessing one value for all (rev-vdW-DF2 was 50% off, and misses). The worst was four times too high, in a perfect layer that left its fragments no free site, and 3 more layers gave no value. The 10 chances that a precursor reacts at a collision were 4.2 decades off, too high in 8, which misses, and is no better than guessing one value for all (rev-vdW-DF2 was 4.0 decades off, too high in 8, and misses). About half of those references are our estimates from the dose that saturates a face, whereas the calculation is for its best site. The 12 chances that H₂ or CH₄ reacts at a collision with a metal were 1.6 decades off, too high in 12, which passes (rev-vdW-DF2 was 1.0 decades off, too high in 10, and passes). The 43 full layers' densities were 27% off, which misses. On metals the outcome was right for 42 of 43 molecules that react on heating, and 18 of 27 that leave whole, which misses. Another 5 of its slowest cases hadn't ended. No rate was checked for a precursor of Mo, Ru or Hf, on a native oxide, or for any precursor on a layer. The TaN(100) slab isn't in its lowest form. The values here count from the slab as it was prepared, unless they say otherwise. We didn't test whether a state has taken a lower form. Our TaN(100) has only three planes, which may be too few. The SiO₂ slab isn't in its lowest form. The values here count from the slab as it was prepared, unless they say otherwise.", "definitions": "Energies are electronic ones, in eV, with no zero-point term. A binding energy, a top and a reaction energy count from the surface and the molecule apart, and are negative where they lie lower. A reaction's top is its highest saddle, or what stands in for one, and its products may lie higher still. Its barrier is that top above the whole molecule's bound state, as it's given. No barrier was searched between that state and the gas or a path's start, so the desorption barrier is taken as the binding's size. A reaction's values are those of the site where its path was followed, and its product may lie lower at another. A table of the fastest reaction's rates takes each method's own fastest at each temperature. A star marks what is bound to the surface, and ·H a molecule or ligand that has taken up a hydrogen.", "rates": {"about": "Rates are by transition-state theory, from each named method's energies on r²SCAN+rVV10's structures, with a value for each temperature. The spread is the range of the methods' logarithms. rev-vdW-DF2 and optB88-vdW are close kin, so their agreement shows little. Gases are ideal, with their translation, rigid rotation, symmetry number and spin. Calculated vibrations are r²SCAN+rVV10's harmonic ones, of the whole molecule and of the surface's light atoms that it engages. A small imaginary one counts as real, and any under 50 cm⁻¹ is raised to that. Estimated vibrations come from a rule of ours, which turns a gas's rigid motions into soft vibrations and is fitted to calculated ones, so their prefactors are only typical ones. On 919 calculated states, most of them outside that fit, it misses the free energy's thermal part by 12% on average (about 13-fold in a rate at 280 °C), and by far more with bulky ligands, so it's shifted to match a like calculated state where there is one. Every site is taken to cover 0.2 nm², to match the calculated one, to ignore its neighbours and to trap each molecule that strikes it while it's empty. Desorption follows from that by detailed balance. “At once” marks a constant over kT/h, about 10¹³ s⁻¹, where this theory fails and no spread is given. A reaction's rate is how fast an unreacted site is converted for good, if that were its only reaction. A product can fall back until its by-product leaves, or until a further step uses it up, which is assumed to take a second. Only the time that a site spends unreacted is counted, so a rate can exceed that step's. An H atom that splits off an arriving molecule on a metal is assumed not to return. The rate includes the wait for a molecule, so it can't exceed the collisions, and methods that all reach that limit may still differ on the barrier. Tunnelling, other conformers and a weakly bound molecule's free gliding are left out, so the spread isn't the whole error. These are single steps on an ideal face, and not rates of growth.", "celsius": [150, 250, 350], "pressures_Pa": {"precursor": 10}}, "surfaces": {"TaN(100)": {"is": "bare cubic TaN(100), distorted", "note": "Real cubic TaN has vacancies. This perfect, thin slab distorts, which lifts one top N in four and lowers the energy by about 0.17 eV for each top Ta. That pattern is this cell's, not a measured one, and an adsorbate can change it.", "work_function_eV": {"r²SCAN+rVV10": 3.34}}, "SiO₂": {"is": "amorphous SiO₂ with 4.1 OH per nm²", "note": "This is one patch of 1.5 nm² of one glass, whose sites differ from each other and from other patches'. It has strained small rings, and hollows about 5 Å deep.", "slab's_band_edges_from_the_vacuum_eV": {"r²SCAN+rVV10": {"highest_filled": -8.15, "lowest_empty": -1.93}, "HSE06-D3(BJ)": {"highest_filled": -9.09, "lowest_empty": -1.75}}}}, "precursor_on_the_clean_surfaces": {"TaN(100)": {"cell": "1.54 nm², 96 atoms before the gas, 3×3 k-points and 540 eV", "whole_molecule": {"held_by": "1 bond between its Hf and the face's N and 3 bonds between its O and the face's Ta", "shortest_distances_Å": {"its Hf to the face's N": 2.18, "its O to the face's Ta": 2.11}, "its_most_stretched_bond": "Hf–O, by 16%", "bader_charge_of_the_bound_molecule_e": -0.58, "binding_energy_eV": {"r²SCAN+rVV10": -4.91, "rev-vdW-DF2": -4.08, "optB88-vdW": -4.5, "spread": "0.83 eV (17%)"}, "vibrations": "calculated", "desorption": {"log10_prefactor_per_second_at_250_C": 23.2, "log10_rate_constant_per_second": {"r²SCAN+rVV10": [-34.6, -23.5, -16.0], "rev-vdW-DF2": [-24.6, -15.4, -9.3], "optB88-vdW": [-29.7, -19.5, -12.7], "spread": [10.0, 8.1, 6.7]}}}, "fastest_reaction_by_r²SCAN+rVV10_at_250_C": {"equation": "Hf(OiPr)₄ → C₁₂H₂₇HfO₄* + H*, by C–H scission, on the face's metal atoms", "sort": "scission of one of its C–H bonds on the face's metal atoms", "lengths_at_its_top_Å": {"C–H, parting": 1.56}, "bader_charge_of_the_gas's_atoms_at_its_end_e": -1.44, "reaction_energy_eV": {"r²SCAN+rVV10": -5.44, "rev-vdW-DF2": -4.61, "optB88-vdW": -5.03, "spread": "0.83 eV (15%)"}, "vibrations": "calculated", "log10_prefactor_per_second_at_250_C": 12.5}, "other_reactions": [{"equation": "Hf(OiPr)₄ → C₁₂H₂₇HfO₄* + H*, by C–H scission, with the H going to the face's N", "r²SCAN+rVV10": {"reaction_energy_eV": -4.01}, "notes_on_the_results": {"doubts": ["At 250 °C its product mostly falls back."]}}, {"equation": "Hf(OiPr)₄ → Hf(OiPr)₃* + OiPr*", "r²SCAN+rVV10": {"reaction_energy_eV": -4.11}, "notes_on_the_results": {"doubts": ["At 250 °C its product mostly falls back."]}}]}, "SiO₂": {"cell": "1.45 nm², 101 atoms before the gas, 1×1 k-points and 540 eV", "whole_molecule": {"held_by": "1 bond between its Hf and the face's O and 2 hydrogen bonds between its O and the face's H", "shortest_distances_Å": {"its Hf to the face's O": 2.4, "its O to the face's H": 1.46}, "its_most_stretched_bond": "Hf–O, by 5%", "bader_charge_of_the_bound_molecule_e": 0.12, "binding_energy_eV": {"r²SCAN+rVV10": -1.68, "rev-vdW-DF2": -1.48, "optB88-vdW": -1.9, "HSE06-D3(BJ)": -1.7, "ωB97M-V": -1.64, "spread": "0.42 eV (25%)"}, "vibrations": "calculated", "desorption": {"log10_prefactor_per_second_at_250_C": 21.3, "log10_rate_constant_per_second": {"r²SCAN+rVV10": [1.7, 5.5, 8.0], "rev-vdW-DF2": [4.1, 7.4, 9.6], "optB88-vdW": [-0.9, 3.3, 6.2], "HSE06-D3(BJ)": [1.5, 5.3, 7.8], "ωB97M-V": [2.2, 5.8, 8.3], "spread": [5.0, 4.1, 3.4]}}}, "fastest_reaction_by_r²SCAN+rVV10_at_250_C": {"equation": "O–H* + Hf(OiPr)₄ → O–Hf(OiPr)₃* + iPrOH", "doubts": ["Some of these results are doubtful; see the notes after them."], "sort": "exchange of its OiPr with the face's O–H", "lengths_at_its_top_Å": {"O–H, parting": 1.12, "H–O, forming": 1.31, "Hf–O, forming": 2.34}, "reaction_energy_with_the_by_product_in_the_gas_eV": {"r²SCAN+rVV10": -1.2, "rev-vdW-DF2": -1.12, "optB88-vdW": -1.41, "HSE06-D3(BJ)": -1.34, "ωB97M-V": -1.22, "spread": "0.29 eV (24%)"}, "desorption_barrier_of_the_by_product_eV": {"r²SCAN+rVV10": 0.94, "rev-vdW-DF2": 0.81, "optB88-vdW": 1.0, "HSE06-D3(BJ)": 0.83, "ωB97M-V": 0.94, "spread": "0.19 eV (20%)"}, "vibrations": "calculated", "log10_prefactor_per_second_at_250_C": 12.2, "notes_on_the_results": {"doubts": ["Another proposed path, which might be lower, came to nothing in DFT."]}}}}, "comparison": {"about": "These are calculated steps on ideal slabs, and no forecast of whether or where a film grows, even where the methods agree. A rule that we built on such steps called 22 of 50 published cases of selective deposition rightly (44%), where always saying “no selectivity” gets 25. What follows comes from the same states as the rates above. The precursor's uptake is how often an empty site gains it for at least a second. Where the bound molecule stays that long, every collision is assumed to count, less any that a calculated saddle before that state turns back. Otherwise it's the collisions times the chance of its likeliest reaction that leaves its central atom there. It has a range where a product can fall back or carry that atom off, or where the whole molecule, if it ignored its neighbours, would fill most sites but leaves within a second, as the further step that uses that state up takes a second or no time. Where r²SCAN+rVV10 has a by-product leave within that second, its calculated exit is the further step, and gives no range.", "log10_of_the_precursor's_uptake_on_TaN(100)_over_that_on_SiO₂": {"r²SCAN+rVV10": [0.0, 0.0, 0.0], "rev-vdW-DF2": [0.0, 0.0, 0.2], "optB88-vdW": [0.0, 0.0, 0.0], "spread": [0.0, 0.0, 0.2]}, "at_250_C": "By r²SCAN+rVV10, on TaN(100) the precursor binds by 4.9 eV and stays, and is assumed to be taken up at every collision, which is an upper limit, as any barrier on its way in is left out. On SiO₂ the precursor is taken up by reacting (O–H* + Hf(OiPr)₄ → O–Hf(OiPr)₃* + iPrOH), at about 10^4 s⁻¹. Its calculated uptake is within tenfold on the two by all 3 methods. It's over 1 s⁻¹ on both by all 3 methods."}, "run_times": {"about": "Measured hours of all the calculations that this pair draws on, most of which other records share. A card is a GPU.", "programs": ["dft", "dft", "PET-MAD-S 1.6.0", "dft-python", "simple-dftd3 1.7"], "r²SCAN+rVV10": {"core_hours": 2723.37}, "rev-vdW-DF2": {"core_hours": 109.14}, "optB88-vdW": {"core_hours": 89.06}, "HSE06-D3(BJ)": {"core_hours": 0.1, "card_hours": 0.03}, "ωB97M-V": {"core_hours": 0.24, "card_hours": 0.08}, "searches, and other runs": {"core_hours": 515.86, "card_hours": 0.06}}}